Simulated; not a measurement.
{"material": "amorphous SiO₂/largely crystalline HfO₂ with an oxide layer of 75% Al and 25% Hg", "family": "dipole layers between amorphous silica and largely crystalline hafnia", "design": {"dopant": "Al", "codopant": "Hg", "share": 25}, "added_cations_1e14_per_cm2": {"Al": 5.44, "Hg": 1.81}, "method": "Learned potentials made this structure. NEP89 quenched the two films, and PET-MAD relaxed them, and then, with every mass set to 25 u, melted the middle of the stack at 5000 K, held it at 3200 K for 4.5 ps, cooled it to 1400 K in 9 ps and then to 100 K, and relaxed it. r²SCAN at 500 eV (PAW, Γ point, dipole correction) then relaxed it for up to 12 steps, towards 0.12 eV/Å. Atoms tagged 0 stayed where the potentials put them, and those tagged 2 moved as one body. The undoped stacks' and crystalline oxides' values were calculated beforehand in the DFT code, with the same PAW files. A threshold shift is the vacuum step of a blank, which is the same stack with a layer of HfO₂, less this stack's.", "check_against_measurements": "This method missed its check: for six elements, differences between mean shifts were 0.32 V off, where 0.25 was allowed and predicting no change gives 0.44. That supports a large change's direction, and not its size. The other quantities are unchecked. Measured with Al alone, in other stacks: +40 mV for each 10¹⁴/cm² (Suarez-Segovia et al., IEEE Electron Device Letters), and +0.12 V for 0.56 nm of its oxide (Zheng et al., IEEE Transactions on Electron Devices, 2022). No measured shift was compared for Hg.", "limits": "There is no silicon channel, gate metal or fixed charge, and the layer was put at the interface by hand. The potentials have no explicit long-range electrostatics. PET-MAD's energies favour large dipoles more than r²SCAN's do, so it probably exaggerates differences between layers. The slab's free faces can set its gap. The melt's height is fixed by an assumed volume for each oxide, which the added thickness mostly repeats.", "note": "This is one small glass. Its step scatters from glass to glass by 0.6 to 1.2 V, depending on the layer, so only the mean of many is a prediction. A state's shares are as the DFT code divides it among the atoms, and another division would give other shares.", "zero_of_the_shifts": "The blank only adds HfO₂ to HfO₂, which should shift nothing, yet its vacuum step lies 0.26 ± 0.05 V from that of the stack with no layer, for an unknown cause. So the zero of these shifts is unsure by about that much, and those from the blank were mostly more negative than the measured ones.", "threshold_shift_of_all_cells_V": {"mean": -0.363, "standard_error": 0.088, "cells": 101, "mean_from_the_stack_with_no_layer": -0.082}, "r2SCAN": {"vacuum_step_hafnia_less_silica_eV": -2.778, "slab_gap_eV": 1.822, "highest_filled_state_shares": {"O": 0.89, "Si": 0.03, "Hf": 0.0, "Al": 0.0, "Hg": 0.07}, "lowest_empty_state_shares": {"O": 0.45, "Si": 0.0, "Hf": 0.04, "Al": 0.03, "Hg": 0.48}, "threshold_shift_V": 1.134, "largest_force_left_eV_per_angstrom": 0.281, "dopants": {"Al": {"effective_coordination_number": 4.15, "oxygen_bond_angstrom": 1.79, "share_of_its_oxygens_on_Si": 0.3, "share_of_its_oxygens_on_Hf": 0.65}, "Hg": {"effective_coordination_number": 2.11, "oxygen_bond_angstrom": 2.023, "share_of_its_oxygens_on_Si": 0.5, "share_of_its_oxygens_on_Hf": 0.25}}, "Si_O_Si_bridges": 43, "oxygens_on_one_Si": 10, "O_O_bonds": 0}, "structure_from_the_learned_potentials": {"cell_angstrom": [10.5, 10.5, 28.0], "elements": "O Si Si O O Si Si O O Si O O Si O O O O O Si O O O O O O O O O Si O O Si O O O Si Si O O O Si O O O Si O O Si O O Si Si Si O Si O O O O Si O O Si Si Si O Si Si O O O O O O Hf O Hf Hf O O O O Hf Hf O Hf O O O O O O Hf Hf O O Hf Hf O O Hf O O Hf Hf O O O O Hf Hf O O Hf O O Hf O O O O O Hf O O Hf O Hf O Hf O O O O Hf O O O Hf O O O O Hf O Al O Al Al O Hg O Al O Hg O O O O O Al O Al", "tags": "0111010000010110100011110101010100000000111101111010001110010101110110011122112221212211122212112211221222211112112111221212121112222212112211211111111111111111111", "positions_angstrom": [[0.079, 10.281, 7.457], [6.598, 1.605, 11.268], [9.501, 5.554, 10.143], [1.297, 3.526, 9.594], [1.404, 2.57, 7.253], [7.136, 3.609, 8.974], [5.028, 10.358, 6.821], [2.867, 2.865, 5.143], [10.083, 4.404, 7.476], [9.795, 4.608, 5.865], [2.537, 8.238, 8.225], [7.015, 2.251, 9.825], [1.362, 2.436, 5.632], [8.858, 9.105, 11.331], [6.113, 7.924, 12.902], [9.0, 10.304, 5.298], [8.468, 6.787, 10.086], [5.268, 10.115, 8.4], [1.043, 3.939, 8.053], [8.203, 4.44, 5.514], [8.781, 9.064, 8.738], [4.809, 6.109, 11.658], [2.757, 1.489, 10.618], [0.892, 8.545, 10.152], [4.459, 1.349, 6.518], [10.464, 0.383, 12.446], [0.972, 0.906, 5.241], [4.353, 8.666, 10.79], [0.024, 10.211, 5.819], [9.121, 3.02, 13.269], [4.045, 9.175, 6.288], [4.651, 5.002, 10.507], [6.815, 3.069, 7.297], [0.403, 8.743, 5.298], [2.076, 5.134, 7.658], [9.358, 0.05, 8.509], [3.682, 5.298, 7.88], [0.218, 3.483, 5.104], [10.279, 6.094, 5.415], [7.656, 1.917, 5.178], [4.745, 7.695, 12.108], [1.097, 7.002, 12.966], [0.471, 6.095, 9.595], [3.747, 3.746, 10.937], [0.621, 7.326, 6.038], [3.744, 5.739, 9.402], [6.11, 2.605, 12.43], [5.418, 9.602, 9.964], [6.64, 8.568, 9.968], [2.228, 7.192, 5.828], [2.111, 7.865, 13.897], [4.264, 2.882, 5.989], [7.805, 0.562, 6.043], [8.265, 0.832, 7.588], [9.26, 0.166, 11.442], [5.97, 4.581, 9.606], [8.566, 4.345, 9.448], [6.435, 10.212, 6.039], [4.238, 3.925, 7.246], [10.219, 6.144, 13.01], [4.31, 6.599, 7.126], [3.469, 8.054, 13.074], [3.308, 7.849, 6.836], [2.278, 3.011, 10.834], [1.115, 7.526, 8.942], [9.711, 0.721, 9.926], [7.058, 3.302, 5.726], [8.213, 8.352, 10.066], [9.609, 5.179, 17.065], [5.545, 3.432, 5.109], [0.199, 7.421, 7.623], [7.934, 0.931, 11.886], [9.636, 7.116, 19.244], [2.441, 7.122, 15.322], [4.093, 3.692, 21.37], [0.212, 3.695, 22.844], [5.599, 8.833, 18.71], [3.044, 7.085, 17.266], [5.509, 5.447, 20.887], [2.979, 5.442, 21.082], [2.653, 0.191, 22.892], [4.116, 8.876, 17.288], [6.757, 1.941, 22.47], [0.338, 5.43, 18.789], [8.231, 5.442, 21.082], [6.758, 8.941, 22.47], [6.973, 5.269, 13.856], [1.536, 9.341, 17.017], [1.603, 3.876, 19.191], [7.903, 7.191, 22.894], [5.462, 3.695, 22.842], [5.506, 1.945, 20.884], [7.344, 3.412, 13.857], [1.508, 8.94, 22.472], [9.739, 10.378, 15.414], [6.722, 3.759, 18.996], [1.508, 5.441, 22.472], [4.095, 7.192, 21.371], [1.652, 5.142, 17.009], [10.275, 7.212, 15.831], [1.508, 1.941, 22.47], [0.212, 0.195, 22.843], [4.63, 1.511, 17.072], [9.345, 3.692, 21.37], [9.344, 7.194, 21.37], [0.211, 7.197, 22.846], [0.257, 1.946, 20.886], [1.036, 1.962, 14.465], [9.635, 0.203, 19.166], [8.29, 7.023, 17.089], [5.705, 5.472, 18.657], [2.98, 8.941, 21.082], [9.566, 3.743, 19.257], [8.182, 3.548, 17.506], [7.903, 0.191, 22.893], [4.088, 5.322, 17.362], [8.661, 0.297, 17.282], [7.437, 1.668, 18.119], [2.653, 7.189, 22.894], [2.98, 1.944, 21.081], [6.844, 7.239, 18.65], [8.23, 8.943, 21.082], [3.105, 0.279, 17.617], [2.654, 3.691, 22.896], [1.61, 7.194, 18.658], [9.344, 0.193, 21.369], [4.469, 0.186, 19.246], [5.587, 2.013, 18.73], [6.978, 9.742, 17.694], [4.093, 0.193, 21.369], [5.461, 0.196, 22.843], [0.259, 5.447, 20.888], [8.23, 1.943, 21.08], [5.461, 7.195, 22.845], [0.453, 8.965, 18.811], [0.258, 8.945, 20.886], [9.822, 2.072, 17.264], [8.972, 7.034, 13.355], [6.758, 5.441, 22.472], [5.508, 8.945, 20.887], [4.333, 7.139, 19.21], [4.231, 3.588, 19.158], [7.904, 3.691, 22.894], [0.605, 2.06, 18.79], [1.495, 3.343, 12.18], [0.361, 0.377, 14.125], [7.101, 5.318, 17.152], [0.317, 3.23, 13.426], [2.884, 3.909, 17.912], [5.578, 0.413, 10.885], [3.371, 2.415, 14.542], [7.407, 7.595, 15.532], [0.413, 5.602, 15.826], [7.515, 2.887, 15.75], [1.88, 10.26, 10.362], [1.692, 0.235, 19.092], [9.882, 5.226, 11.696], [0.203, 4.951, 14.188], [2.24, 2.21, 17.475], [1.29, 9.265, 14.342], [7.282, 7.0, 13.867], [9.507, 8.887, 17.394], [0.189, 8.91, 15.868]]}, "structure_after_r2SCAN": {"cell_angstrom": [10.5, 10.5, 28.0], "elements": "O Si Si O O Si Si O O Si O O Si O O O O O Si O O O O O O O O O Si O O Si O O O Si Si O O O Si O O O Si O O Si O O Si Si Si O Si O O O O Si O O Si Si Si O Si Si O O O O O O Hf O Hf Hf O O O O Hf Hf O Hf O O O O O O Hf Hf O O Hf Hf O O Hf O O Hf Hf O O O O Hf Hf O O Hf O O Hf O O O O O Hf O O Hf O Hf O Hf O O O O Hf O O O Hf O O O O Hf O Al O Al Al O Hg O Al O Hg O O O O O Al O Al", "tags": "0111010000010110100011110101010100000000111101111010001110010101110110011122112221212211122212112211221222211112112111221212121112222212112211211111111111111111111", "positions_angstrom": [[0.079, 10.281, 7.457], [6.557, 1.568, 11.204], [9.489, 5.505, 10.081], [1.287, 3.506, 9.593], [1.404, 2.57, 7.253], [7.11, 3.586, 8.932], [5.028, 10.358, 6.821], [2.867, 2.865, 5.143], [10.083, 4.404, 7.476], [9.795, 4.608, 5.865], [2.537, 8.238, 8.225], [6.95, 2.223, 9.778], [1.362, 2.436, 5.632], [8.721, 9.135, 11.319], [6.119, 7.804, 12.815], [9.0, 10.304, 5.298], [8.499, 6.77, 10.117], [5.268, 10.115, 8.4], [1.043, 3.939, 8.053], [8.203, 4.44, 5.514], [8.787, 9.062, 8.746], [4.74, 6.016, 11.681], [2.782, 1.426, 10.484], [0.871, 8.5, 10.16], [4.459, 1.349, 6.518], [10.445, 0.332, 12.373], [0.972, 0.906, 5.241], [4.343, 8.598, 10.773], [0.024, 10.211, 5.819], [9.296, 2.683, 13.509], [4.045, 9.175, 6.288], [4.647, 4.957, 10.473], [6.815, 3.069, 7.297], [0.403, 8.743, 5.298], [2.076, 5.134, 7.658], [9.358, 0.05, 8.509], [3.682, 5.298, 7.88], [0.218, 3.483, 5.104], [10.279, 6.094, 5.415], [7.656, 1.917, 5.178], [4.716, 7.611, 12.068], [1.106, 6.865, 12.822], [0.465, 6.061, 9.586], [3.788, 3.66, 10.849], [0.621, 7.326, 6.038], [3.738, 5.735, 9.406], [6.054, 2.555, 12.372], [5.414, 9.519, 9.922], [6.603, 8.447, 9.868], [2.228, 7.192, 5.828], [2.059, 7.723, 13.811], [4.264, 2.882, 5.989], [7.805, 0.562, 6.043], [8.265, 0.832, 7.588], [9.207, 0.169, 11.397], [5.982, 4.582, 9.594], [8.541, 4.31, 9.407], [6.435, 10.212, 6.039], [4.238, 3.925, 7.246], [10.218, 6.026, 12.891], [4.31, 6.599, 7.126], [3.456, 7.989, 13.076], [3.308, 7.849, 6.836], [2.323, 2.942, 10.75], [1.116, 7.503, 8.932], [9.691, 0.734, 9.92], [7.058, 3.302, 5.726], [8.181, 8.323, 10.033], [9.329, 4.935, 16.896], [5.545, 3.432, 5.109], [0.199, 7.421, 7.623], [7.938, 1.022, 11.874], [9.296, 6.901, 19.05], [2.316, 6.956, 15.23], [3.752, 3.471, 21.214], [-0.13, 3.474, 22.688], [5.31, 8.633, 18.572], [2.764, 6.848, 17.19], [5.167, 5.226, 20.731], [2.638, 5.22, 20.926], [2.312, -0.031, 22.737], [3.793, 8.67, 17.191], [6.415, 1.72, 22.314], [0.026, 5.207, 18.661], [7.889, 5.221, 20.926], [6.416, 8.719, 22.314], [7.142, 5.071, 13.71], [1.216, 9.126, 16.928], [1.275, 3.652, 19.086], [7.561, 6.969, 22.738], [5.121, 3.474, 22.686], [5.164, 1.724, 20.729], [7.432, 3.197, 13.718], [1.167, 8.718, 22.316], [9.603, 10.247, 15.259], [6.386, 3.53, 18.862], [1.166, 5.22, 22.317], [3.753, 6.971, 21.215], [1.381, 4.909, 16.91], [10.112, 7.005, 15.806], [1.166, 1.72, 22.314], [-0.13, -0.027, 22.688], [4.311, 1.253, 16.764], [9.003, 3.471, 21.214], [9.002, 6.972, 21.214], [-0.13, 6.975, 22.69], [-0.084, 1.724, 20.731], [1.221, 1.74, 14.346], [9.298, -0.0, 18.984], [8.044, 6.788, 16.974], [5.411, 5.27, 18.525], [2.639, 8.72, 20.926], [9.239, 3.518, 19.095], [7.869, 3.337, 17.361], [7.562, -0.031, 22.737], [3.798, 5.069, 17.244], [8.34, 0.113, 17.093], [7.117, 1.476, 17.972], [2.311, 6.967, 22.739], [2.638, 1.722, 20.925], [6.537, 7.04, 18.482], [7.888, 8.721, 20.926], [2.718, -0.039, 17.579], [2.312, 3.47, 22.74], [1.284, 6.968, 18.542], [9.002, -0.029, 21.213], [4.166, 0.008, 19.069], [5.275, 1.809, 18.582], [6.64, 9.588, 17.564], [3.751, -0.029, 21.213], [5.12, -0.025, 22.687], [-0.083, 5.225, 20.732], [7.888, 1.722, 20.924], [5.12, 6.974, 22.69], [0.074, 8.715, 18.668], [-0.084, 8.724, 20.73], [9.524, 1.867, 17.109], [9.008, 6.966, 13.27], [6.417, 5.22, 22.316], [5.167, 8.724, 20.731], [4.023, 6.914, 19.044], [3.903, 3.325, 19.006], [7.562, 3.47, 22.739], [0.249, 1.837, 18.671], [1.584, 3.237, 12.137], [0.29, 0.215, 14.03], [6.817, 5.1, 17.039], [0.427, 3.119, 13.353], [2.557, 3.705, 17.836], [5.634, 0.292, 10.891], [3.099, 1.733, 15.162], [7.266, 7.374, 15.382], [0.162, 5.386, 15.726], [7.215, 2.648, 15.604], [1.866, 10.214, 10.296], [1.352, -0.017, 19.024], [9.844, 5.068, 11.631], [0.198, 4.833, 14.067], [1.942, 1.963, 17.409], [1.172, 9.09, 14.27], [7.294, 6.826, 13.698], [9.165, 8.716, 17.2], [-0.07, 8.713, 15.71]]}, "run_times": ["melt and quench of 2 cells with the learned potential PET-MAD, 64 runs (163 atoms): 2,232 to 5,127 s each on 4 vCPUs (AMD EPYC, Intel Xeon).", "r²SCAN relaxation, 123 runs (163 atoms): 96 to 1,731 s each on 16 vCPUs (AMD EPYC, Intel Xeon).", "HSE06 single point, 3 runs (163 atoms): 412 to 767 s each on 16 vCPUs (AMD EPYC, Intel Xeon)."]}